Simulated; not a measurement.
{"formula": "Mg6PdSn", "space_group": "P4/mmm", "property": "electric field gradients and quadrupole couplings", "method": {"name": "r²SCAN", "program": "dft", "known_error": "In our tests on 74 crystals, 83 quadrupole couplings of various elements lay typically 10% from the measured ones, and within 25% four times in five, though small ones can be far off."}, "notes": ["The gradients are for atoms at rest. Vzz is the tensor's principal value of largest size. A coupling is the size of eQVzz/h, for the isotope's tabulated quadrupole moment Q (Stone, IAEA, INDC(NDS)-0833, 2021). A site's number counts its element's sites in the structure's order.", "Spin–orbit coupling is left out, which can move the gradients at and beside Sn. In our tests it moved some heavy elements' by next to nothing, and Bi's in Bi₂Se₃ by over half."], "caution": "Some of these results are doubtful; see the notes after them.", "structure": {"cell": {"a": 4.325, "c": 8.592}, "sites": [["Mg", "1a", 0, 0, 0], ["Mg", "1b", 0, 0, 0.5], ["Mg", "4i", 0, 0.5, 0.2306], ["Pd", "1c", 0.5, 0.5, 0], ["Sn", "1d", 0.5, 0.5, 0.5]], "relaxed_in": "r²SCAN", "starting_structure": "a calculated one from the Alexandria database"}, "values": {"sites": {"Mg1": {"Vzz_1e21_V_per_m2": 0.3, "asymmetry": 0.0, "Vzz_axis": "along c", "isotope": "25Mg", "quadrupole_coupling_size_MHz": 1.47, "highest_NQR_line_MHz": 0.44}, "Mg2": {"Vzz_1e21_V_per_m2": -0.36, "asymmetry": 0.0, "Vzz_axis": "along c", "isotope": "25Mg", "quadrupole_coupling_size_MHz": 1.73, "highest_NQR_line_MHz": 0.52}, "Mg3": {"Vzz_1e21_V_per_m2": -0.22, "asymmetry": 0.45, "Vzz_axis": "at right angles to c", "isotope": "25Mg", "quadrupole_coupling_size_MHz": 1.06, "highest_NQR_line_MHz": 0.307}, "Pd": {"Vzz_1e21_V_per_m2": null}, "Sn": {"Vzz_1e21_V_per_m2": 9.5, "asymmetry": 0.0}}}, "ground_state": {"method": "r²SCAN", "program": "dft", "energy_above_hull_meV_per_atom": 80, "magnetic_order": "none"}, "notes_on_the_results": {"notes": ["In 10²¹ V/m², Vzz comes out as −1.46 (asymmetry 0.00) at Pd. That isn't given as a value, since it changes much with the k-points.", "At Mg1, a coarser mesh of k-points changes the gradient by 8%.", "At Mg2, a coarser mesh of k-points changes the gradient by 8%.", "At Sn, a coarser mesh of k-points may change the gradient by up to a quarter, or by 0.04 × 10²¹ V/m² where it is small."]}, "run_times": {"this_property": ["r²SCAN single point with electric field gradients (8 atoms, 2,560 k-points): 10 s on 16 vCPUs (AMD EPYC).", "r²SCAN single point with electric field gradients (8 atoms, 1,152 k-points): 19 s on 4 vCPUs (AMD EPYC).", "Together these used 3.9 vCPU-minutes."]}}